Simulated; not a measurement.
{"formula": "LaAuSb2", "space_group": "P4/nmm", "property": "sound speeds, the Debye temperature, and rough estimates of the thermal conductivity", "method": {"name": "Christoffel's equation for sound, starting from the crystal as relaxed in BEEF-vdW", "program": "VASP 6.6.1", "run_in": "BEEF-vdW", "by_quantity": ["Debye temperature, longitudinal speed of sound, transverse speed of sound: BEEF-vdW, from the elastic constants"], "in_general": "The elastic constants, from strained cells in the ground state's own method, give the speeds and the Debye temperature. Cahill's model gives the conductivity of a glass, and Slack's formula a rough one for the crystal, with no scattering calculated and the anharmonicity guessed from Poisson's ratio. In our test on 51 measured crystals, with r²SCAN's elastic constants, Slack's was typically off by a factor of 2.6, either way. The ground state's own program gives the stresses. Our own scripts fit the elastic constants to them, and apply the published formulas."}, "caution": "Some of these results are doubtful; see the notes after them.", "values": {"longitudinal_sound_speed_of_a_polycrystal_in_km/s": 3.25, "shear_sound_speed_of_a_polycrystal_in_km/s": 1.7, "Debye_mean_of_the_sound_speeds_in_km/s": 1.89, "highest_sound_speed_in_any_direction_in_km/s": 3.5, "lowest_sound_speed_in_any_direction_in_km/s": 1.51, "acoustic_impedance_of_a_polycrystal_in_MRayl": 28.8, "Debye_temperature_from_the_elastic_constants_in_K": 187, "least_lattice_thermal_conductivity_at_300_K_by_Cahill's_model_in_W/(m_K)": 0.4, "lattice_thermal_conductivity_at_300_K_by_Slack's_formula_in_W/(m_K)": null}, "structure": {"origin_choice": 2, "cell": {"a": 4.524, "c": 10.613}, "sites": [["La", "2c", 0.25, 0.25, 0.2516], ["Au", "2a", 0.75, 0.25, 0], ["Sb", "2b", 0.75, 0.25, 0.5], ["Sb", "2c", 0.25, 0.25, 0.8244]], "relaxed_in": "BEEF-vdW", "starting_structure": "a measured one from the Crystallography Open Database"}, "notes_on_the_results": {"notes": ["Sound, from the elastic constants by VASP's BEEF-vdW: in a polycrystal 3.25 km/s lengthwise and 1.70 in shear, from a bulk modulus of 59.6 GPa, a shear modulus of 25.5 GPa and a density of 8.86 g/cm³. Its acoustic impedance is 28.8 MRayl.", "The three waves' speeds in km/s are 3.33, 2.10 and 1.62 along a; 2.94, 1.62 and 1.62 along c. Over all directions they range from 1.51 to 3.50.", "Debye temperature: 187 K, from a mean speed of 1.89 km/s, which is over the single crystal's directions and weights the slowest waves most.", "Cahill's model gives 0.40 W/(m K) at 300 K for the conductivity that its lattice would have as a glass, which is roughly the least that it could have.", "In BEEF-vdW it is a metal, whose electrons carry and scatter heat, so Slack's estimate is left out.", "A strain moves atoms by up to 0.14 Å, so a constant may depend on the strain's size."]}, "run_times": {"this_calculation": ["The learned potential PET-OMat, finite-difference Hessian to precondition DFT's relaxation, 5 runs (8 atoms): 10 to 14 s each on 4 vCPUs (Intel Xeon), summing to 57 s.", "VASP, BEEF-vdW relaxation in a fixed cell for the elastic constants, 5 runs (8 atoms, 1,575 k-points): from 9.5 min (3 steps) to 89 min (6 steps) on 16 vCPUs, summing to 3.9 h.", "VASP, BEEF-vdW single point for the elastic constants (8 atoms, 1,575 k-points): 6.2 min on 16 vCPUs (AMD EPYC).", "Together these used 64 vCPU-hours."]}}